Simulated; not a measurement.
{"material": "Hf0.5Zr0.5O2 with uncompensated vacancies on 3.12% of the O sites, as a (001) film at -2% biaxial strain", "wanted": "its permittivity, stiffness and piezoelectric constants", "series": ["Hf0.5Zr0.5O2 with n uncompensated anion vacancies, in a cell of 32 formula units, as a (001) film at -2% strain: the number n changes", "Hf0.5Zr0.5O2 with 2 uncompensated anion vacancies, in a cell of 32 formula units, as a (001) film: the strain changes", "Fluorite oxides with 2 uncompensated anion vacancies, in a cell of 32 formula units, as a (001) film at -2% strain: the host changes"], "method": "Plane-wave PAW DFT in our DFT code, at 0 K, in a neutral periodic cell of 32 formula units, Hf16Zr16O62, with a smooth cutoff centred at 570 eV (510 in HSE06). Structures were searched with the learned potential PET-MAD, and relaxed on the forces of r²SCAN+rVV10. The cations are in one fixed quasi-random arrangement. Vacancies and guest anions are on the lowest sites that a search of each stress-free phase found. The search for the tetragonal phase leans against forms in which Hf and Zr lose their eighth bond, so such a form can lie lower. The film is a bulk cell with no surfaces, whose plane is held at this strain from the same composition's stress-free polar phase (positive is tensile). It can stretch and shear out of that plane. The other phases are clamped to that plane, each in the lowest of the orientations that fit it best. One that wasn't found may last in an orientation that fits less well. Values in r²SCAN, PBEsol and LDA are each relaxed again in that functional, on its own lattice. Gaps are between the last filled and the first empty level on four k-points that include Γ, after a search for lower electronic states, and HSE06's are on the r²SCAN+rVV10 structures. Optical permittivities and Born charges are by perturbation theory, on k-points that our DFT code refines. The ions' harmonic response, the stiffness and the Berry phases are by finite differences on the k-point (¼, ¼, ¼).", "definitions": "Permittivities are relative and at fixed strain, stiffnesses are at fixed field, and piezoelectric constants are the proper ones. All are those of one domain, with no part from moving walls, hopping defects or a change of phase. Axes 1, 2 and 3 are x, y and z, which lie along or near each cell's a, b and c. In the polar phase a is the long axis, and c points along the polarisation as counted from the fluorite structure. The tetragonal phase has a cell like the fluorite's, and its fourfold axis is that of its largest shift, which is usually a. d33f is along the normal of the film, with the plane across it clamped. A mean is a third of the trace. Stiffnesses are the slopes of the stress in the strained state, and C13 is that of σ3. The effective polar frequency is that at which one vibration with all the Born charges' strength would give the ions' part of the permittivity. The shifts are means along axis 3, for a field or a strain along it, and linearity is tested only there. Coordinations are Hoppe's effective ones.", "known_errors": ["Mean errors of r²SCAN+rVV10 against measurements at room temperature, with marks that were set beforehand: monoclinic and polar fluorites' static permittivity, 17% on 4 values (mark 25%); bulk yttria-stabilised zirconia's static permittivity, 21% on 4 values (mark 20%) and 44% on 1 change with doping, which misses; doped tetragonal and cubic films' static permittivity, 41% on 6 values (mark 25%), which misses; yttria-stabilised zirconia's optical permittivity, 9% on 1 value (mark 10%).", "For HfO2 and its alloys alone, the sizes were off by these amounts: static permittivity −31 to +145% (8 values).", "For ZrO2 and its alloys alone, the sizes were off by these amounts: static permittivity −11 to +27% (6 values); optical permittivity +9% (1 value).", "Laboratories differ by up to about half on these permittivities. Stiffnesses, piezoelectric constants, strained films and uncompensated vacancies weren't checked against measurements.", "Against denser k-meshes, in one or two doped cells, the semilocal permittivities, stiffnesses and e33 moved by 0.2% at most, and the shears' e by under 2%, but the one k-point splits tetragonal HfO2's two equal principal values by up to 6%.", "In 16 polar cells VASP, along our DFT code's patterns of shifts, differed on average by 2.9% in the ions' part of ε33, 3.7% in e33 and 0.6% in C33.", "In 3 doped hafnias, the standard deviation between two or three quasi-random arrangements was 0 to 2% in the monoclinic phase's mean static permittivity, 1 to 5% in the polar one's, 18 to 39% in the tetragonal one's and 7 to 43% in e33.", "In 5 doped zirconias, the standard deviation between two or three quasi-random arrangements was 0 to 1% in the monoclinic phase's mean static permittivity, 1 to 10% in the polar one's, 2 to 7% in the tetragonal one's and 3 to 32% in e33."], "phases": {"polar orthorhombic (Pca2₁)": {"mean_static_permittivity": {"r²SCAN+rVV10": 21.5, "r²SCAN": 22.0, "PBEsol": 22.7, "LDA": 21.7}, "static_permittivity_normal_to_the_film": {"r²SCAN+rVV10": 23.0, "r²SCAN": 23.5, "PBEsol": 23.7, "LDA": 22.5}, "static_permittivity_11_22_33": {"r²SCAN+rVV10": [19.1, 22.6, 23.0], "r²SCAN": [19.5, 23.2, 23.5], "PBEsol": [20.2, 24.3, 23.7], "LDA": [19.3, 23.2, 22.5]}, "mean_optical_permittivity": {"r²SCAN+rVV10": 5.3, "r²SCAN": 5.27, "PBEsol": 5.81, "LDA": 5.83}, "e33_C_per_m2": {"r²SCAN+rVV10": -1.28, "r²SCAN": -1.06, "PBEsol": -1.2, "LDA": -1.45}, "e31_C_per_m2": {"r²SCAN+rVV10": -0.85, "r²SCAN": -0.93, "PBEsol": -0.8, "LDA": -0.69}, "e32_C_per_m2": {"r²SCAN+rVV10": -1.67, "r²SCAN": -1.61, "PBEsol": -1.58, "LDA": -1.58}, "e15_C_per_m2": {"r²SCAN+rVV10": -0.05, "r²SCAN": -0.07, "PBEsol": -0.04, "LDA": -0.01}, "e24_C_per_m2": {"r²SCAN+rVV10": 0.81, "r²SCAN": 0.82, "PBEsol": 0.87, "LDA": 0.89}, "d33f_pm_per_V": {"r²SCAN+rVV10": -3.29, "r²SCAN": -2.7, "PBEsol": -3.21, "LDA": -3.78}, "C11_C22_C33_GPa": {"r²SCAN+rVV10": [447, 393, 388], "r²SCAN": [437, 396, 394], "PBEsol": [429, 377, 374], "LDA": [455, 393, 384]}, "C23_C13_C12_GPa": {"r²SCAN+rVV10": [142, 139, 201], "r²SCAN": [142, 134, 194], "PBEsol": [139, 138, 196], "LDA": [147, 152, 213]}, "C44_C55_C66_GPa": {"r²SCAN+rVV10": [96, 105, 152], "r²SCAN": [94, 100, 148], "PBEsol": [88, 98, 144], "LDA": [93, 106, 153]}, "gap_eV": {"r²SCAN+rVV10": 1.79, "r²SCAN": 1.77, "PBEsol": 1.44, "LDA": 1.4, "HSE06": 2.43}, "lattice_constants_A": {"r²SCAN+rVV10": [5.142, 4.94, 5.116], "r²SCAN": [5.156, 4.951, 5.13], "PBEsol": [5.134, 4.935, 5.11], "LDA": [5.091, 4.898, 5.07]}, "what_explains_them_in_r²SCAN+rVV10": {"volume_per_cation_site_A3": 32.49, "density_g_per_cm3": 8.477, "by_element": {"Hf": {"coordination": 6.7, "bond_A": 2.116, "bader_charge_e": 2.71, "mean_born_charge_e": 5.29, "shift_against_O_pm_per_MV_per_cm": 0.68, "shift_against_O_pm_per_percent_of_strain": -0.97}, "Zr": {"coordination": 6.4, "bond_A": 2.124, "bader_charge_e": 2.55, "mean_born_charge_e": 5.13, "shift_against_O_pm_per_MV_per_cm": 0.76, "shift_against_O_pm_per_percent_of_strain": -1.12}, "O": {"coordination": 3.4, "bond_A": 2.118, "bader_charge_e": -1.36, "mean_born_charge_e": -2.69}}, "mean_stress_in_the_plane_GPa": -9.9, "anions'_mean_polar_shift_A": 0.317, "vacancies'_and_guest_anions'_sites": [{"what": "anion vacancy", "bonded_sites": ["Zr", "Zr", "Zr", "Zr"], "nearest_vacancy_A": 3.5}, {"what": "anion vacancy", "bonded_sites": ["Hf", "Zr", "Zr", "Zr"], "nearest_vacancy_A": 3.5}], "effective_polar_frequency_per_cm": 332, "ions'_part_of_the_permittivity_33": {"linear": 17.8, "between fields of ±1 MV/cm": 17.8}, "with_the_ions_clamped": {"e33_C_per_m2": 0.69, "C33_GPa": 437}, "ions'_part_of_e33_C_per_m2": {"linear": -1.97, "between strains of ±0.5%": -1.97}}}, "tetragonal (P4₂/nmc)": {"orientation": "It has its fourfold axis along the film's normal.", "mean_static_permittivity": {"r²SCAN+rVV10": 57.9, "r²SCAN": 73.1, "PBEsol": 62.3, "LDA": 46.5}, "static_permittivity_normal_to_the_film": {"r²SCAN+rVV10": 17.8, "r²SCAN": 17.9, "PBEsol": 19.1, "LDA": 19.3}, "static_permittivity's_principal_values": {"r²SCAN+rVV10": [17.8, 68.8, 87.2], "r²SCAN": [17.8, 86.3, 115.2], "PBEsol": [19.1, 72.8, 94.9], "LDA": [19.3, 53.8, 66.5]}, "mean_optical_permittivity": {"r²SCAN+rVV10": 5.36, "r²SCAN": 5.32, "PBEsol": 5.91, "LDA": 6.0}, "gap_eV": {"r²SCAN+rVV10": 1.33, "r²SCAN": 1.35, "PBEsol": 1.01, "LDA": 0.93, "HSE06": 1.93}, "lattice_constants_A": {"r²SCAN+rVV10": [5.142, 4.94, 5.195], "r²SCAN": [5.156, 4.951, 5.221], "PBEsol": [5.134, 4.935, 5.178], "LDA": [5.091, 4.898, 5.113]}, "share_of_Hf_and_Zr_with_eight_bonds_of_those_that_vacancies_allow": {"r²SCAN+rVV10": 1.0, "r²SCAN": 1.0, "PBEsol": 1.0, "LDA": 1.0}, "what_explains_them_in_r²SCAN+rVV10": {"angles_deg": [90.1, 90.2, 90.0], "volume_per_cation_site_A3": 33.0, "density_g_per_cm3": 8.347, "by_element": {"Hf": {"coordination": 6.5, "bond_A": 2.13, "bader_charge_e": 2.73, "mean_born_charge_e": 5.4, "shift_against_O_pm_per_MV_per_cm": 0.53}, "Zr": {"coordination": 6.4, "bond_A": 2.153, "bader_charge_e": 2.55, "mean_born_charge_e": 5.13, "shift_against_O_pm_per_MV_per_cm": 0.45}, "O": {"coordination": 3.3, "bond_A": 2.14, "bader_charge_e": -1.36, "mean_born_charge_e": -2.72}}, "mean_stress_in_the_plane_GPa": -2.1, "anions'_mean_tetragonal_shift_along_a_b_c_A": [0.01, 0.01, 0.27], "vacancies'_and_guest_anions'_sites": [{"what": "anion vacancy", "bonded_sites": ["Hf", "Zr", "Zr", "Zr"], "nearest_vacancy_A": 4.4}, {"what": "anion vacancy", "bonded_sites": ["Zr", "Zr", "Zr", "Zr"], "nearest_vacancy_A": 4.4}], "effective_polar_frequency_per_cm": 183, "ions'_part_of_the_permittivity_33": {"linear": 12.8, "between fields of ±1 MV/cm": 12.9}}}, "monoclinic (P2₁/c)": {"orientation": "It has its long axis (when stress-free) along the film's normal and its twofold axis in the film's plane.", "mean_static_permittivity": {"r²SCAN+rVV10": 17.9, "r²SCAN": 18.2, "PBEsol": 18.9, "LDA": 18.1}, "static_permittivity_normal_to_the_film": {"r²SCAN+rVV10": 15.4, "r²SCAN": 15.5, "PBEsol": 16.0, "LDA": 15.3}, "static_permittivity's_principal_values": {"r²SCAN+rVV10": [15.2, 18.6, 20.1], "r²SCAN": [15.3, 19.0, 20.4], "PBEsol": [15.8, 19.5, 21.3], "LDA": [15.2, 18.6, 20.5]}, "mean_optical_permittivity": {"r²SCAN+rVV10": 5.17, "r²SCAN": 5.13, "PBEsol": 5.68, "LDA": 5.72}, "gap_eV": {"r²SCAN+rVV10": 1.24, "r²SCAN": 1.22, "PBEsol": 0.85, "LDA": 0.81, "HSE06": 1.8}, "lattice_constants_A": {"r²SCAN+rVV10": [5.142, 4.94, 5.324], "r²SCAN": [5.156, 4.951, 5.361], "PBEsol": [5.134, 4.935, 5.335], "LDA": [5.091, 4.898, 5.281]}, "what_explains_them_in_r²SCAN+rVV10": {"angles_deg": [97.8, 90.1, 90.0], "volume_per_cation_site_A3": 33.5, "density_g_per_cm3": 8.221, "by_element": {"Hf": {"coordination": 6.7, "bond_A": 2.11, "bader_charge_e": 2.71, "mean_born_charge_e": 5.28, "shift_against_O_pm_per_MV_per_cm": 0.41}, "Zr": {"coordination": 6.2, "bond_A": 2.119, "bader_charge_e": 2.52, "mean_born_charge_e": 5.01, "shift_against_O_pm_per_MV_per_cm": 0.42}, "O": {"coordination": 3.4, "bond_A": 2.114, "bader_charge_e": -1.35, "mean_born_charge_e": -2.66}}, "mean_stress_in_the_plane_GPa": -9.4, "vacancies'_and_guest_anions'_sites": [{"what": "anion vacancy", "bonded_sites": ["Zr", "Zr", "Zr", "Zr"], "nearest_vacancy_A": 2.5}, {"what": "anion vacancy", "bonded_sites": ["Zr", "Zr", "Zr"], "nearest_vacancy_A": 2.5}], "effective_polar_frequency_per_cm": 369, "ions'_part_of_the_permittivity_33": {"linear": 10.5, "between fields of ±1 MV/cm": 10.5}}}}, "changes": {"from": "Hf0.5Zr0.5O2 with uncompensated vacancies on 3.12% of the O sites, as a (001) film at 0% biaxial strain", "the polar phase's static permittivity normal to the film": {"r²SCAN+rVV10": -0.6, "r²SCAN": -0.8, "PBEsol": -0.7, "LDA": -0.4, "methods_agree_on_the_sign": "yes"}, "the polar phase's e33, in C/m²": {"r²SCAN+rVV10": 0.56, "r²SCAN": 0.6, "PBEsol": 0.56, "LDA": 0.52, "methods_agree_on_the_sign": "yes"}, "the polar phase's d33 with its plane clamped, in pm/V": {"r²SCAN+rVV10": 1.94, "r²SCAN": 1.91, "PBEsol": 1.98, "LDA": 1.98, "methods_agree_on_the_sign": "yes"}, "the monoclinic phase's static permittivity normal to the film, with its long axis (when stress-free) along the film's normal and its twofold axis in the film's plane": {"r²SCAN+rVV10": -0.3, "r²SCAN": -0.5, "PBEsol": -0.4, "LDA": -0.3, "methods_agree_on_the_sign": "yes"}}, "r²SCAN+rVV10_structure_of_the_polar_phase": {"cell_A": [[10.285, 0.0, 0.0], [0.0, 9.88, 0.0], [-0.017, 0.009, 10.231]], "fractional_positions": {"Hf": "0.9840 0.9911 0.0001; 0.9833 0.9889 0.5004; 0.0177 0.7604 0.2504; 0.9849 0.4894 0.4971; 0.0170 0.2595 0.7502; 0.7334 0.7581 0.5002; 0.7329 0.2597 0.5000; 0.5167 0.7592 0.7497; 0.5170 0.7603 0.2500; 0.4838 0.4899 0.9987; 0.4829 0.4902 0.5001; 0.5163 0.2607 0.7496; 0.2660 0.9913 0.2504; 0.2334 0.7611 0.9996; 0.2338 0.7600 0.5007; 0.2326 0.2601 0.0003", "Zr": "0.0161 0.7585 0.7502; 0.9858 0.4894 0.0041; 0.0122 0.2614 0.2507; 0.7660 0.9908 0.7493; 0.7675 0.9894 0.2526; 0.7342 0.7584 0.0007; 0.7672 0.4897 0.7502; 0.7668 0.4914 0.2491; 0.7347 0.2588 0.0002; 0.4835 0.9903 0.9999; 0.4838 0.9898 0.5010; 0.5156 0.2593 0.2500; 0.2659 0.9910 0.7496; 0.2668 0.4906 0.7491; 0.2674 0.4932 0.2487; 0.2307 0.2582 0.4974", "O": "0.8699 0.8541 0.8759; 0.8798 0.8513 0.6241; 0.8719 0.8483 0.3759; 0.8815 0.8520 0.1253; 0.9363 0.5858 0.8133; 0.8151 0.5836 0.5600; 0.9435 0.5818 0.3119; 0.8143 0.5822 0.0640; 0.8720 0.3517 0.8790; 0.8811 0.3506 0.6237; 0.8696 0.3511 0.3705; 0.9365 0.0878 0.8164; 0.8136 0.0856 0.5628; 0.9376 0.0837 0.3183; 0.8168 0.0893 0.0707; 0.6192 0.8959 0.8749; 0.6304 0.8950 0.6253; 0.6197 0.8959 0.3758; 0.6306 0.8966 0.1253; 0.6866 0.6631 0.8147; 0.5655 0.6612 0.5668; 0.6892 0.6665 0.3148; 0.5645 0.6609 0.0680; 0.6192 0.3976 0.8747; 0.6303 0.3966 0.6244; 0.6181 0.3966 0.3760; 0.6348 0.3949 0.1246; 0.6868 0.1645 0.8133; 0.5644 0.1633 0.5664; 0.6859 0.1625 0.3178; 0.5635 0.1622 0.0665; 0.3699 0.8513 0.8745; 0.3807 0.8503 0.6250; 0.3694 0.8517 0.3741; 0.3792 0.8521 0.1256; 0.4372 0.5861 0.8162; 0.3158 0.5878 0.5657; 0.4392 0.5878 0.3163; 0.3138 0.5866 0.0615; 0.3704 0.3511 0.8748; 0.3810 0.3519 0.6241; 0.3641 0.3568 0.3745; 0.3815 0.3534 0.1230; 0.4373 0.0864 0.8135; 0.3125 0.0835 0.5627; 0.4352 0.0869 0.3155; 0.3124 0.0874 0.0657; 0.1197 0.8982 0.8762; 0.1302 0.8956 0.6244; 0.1211 0.8982 0.3750; 0.1301 0.8998 0.1257; 0.1871 0.6639 0.8167; 0.0651 0.6615 0.5643; 0.1857 0.6616 0.3201; 0.0654 0.6658 0.0681; 0.1209 0.3971 0.8737; 0.1294 0.3986 0.6177; 0.1283 0.3968 0.1303; 0.1875 0.1650 0.8151; 0.0638 0.1594 0.5702; 0.1858 0.1668 0.3119; 0.0612 0.1675 0.0586"}}, "run_times": ["one phase's search with PET-MAD, and its r²SCAN+rVV10 relaxations in our DFT code, 3 runs (96 atoms): 60 to 85 s each on 4 vCPUs (AMD EPYC).", "r²SCAN+rVV10 single points in our DFT code with a vacancy on each distinct site, and relaxations with steps from PET-MAD, 4 runs (94 to 95 atoms): 2,392 to 3,809 s each on 4 vCPUs (AMD EPYC).", "r²SCAN+rVV10 single points in our DFT code with a vacancy on each distinct site, and relaxations with steps from PET-MAD, 2 runs (94 atoms): 1,527 to 1,548 s each on 8 vCPUs (AMD EPYC).", "one phase's r²SCAN+rVV10 relaxations in our DFT code as a clamped film, with starts and steps from PET-MAD, 3 runs (94 atoms): 279 to 644 s each on 8 vCPUs (AMD EPYC).", "r²SCAN+rVV10 relaxations and responses to fields and strains, for 3 phases, in our DFT code (94 atoms): 222 s on one H100.", "the phases relaxed again in r²SCAN, in our DFT code, with steps from PET-MAD (94 atoms): 469 s on 8 vCPUs (AMD EPYC).", "r²SCAN relaxations and responses to fields and strains, for 3 phases, in our DFT code (94 atoms): 3,434 s on 16 vCPUs (Intel Xeon).", "the phases relaxed again in PBEsol, in our DFT code, with steps from PET-MAD (94 atoms): 586 s on 8 vCPUs (Intel Xeon).", "PBEsol relaxations and responses to fields and strains, for 3 phases, in our DFT code (94 atoms): 1,397 s on 16 vCPUs (AMD EPYC).", "the phases relaxed again in LDA, in our DFT code, with steps from PET-MAD (94 atoms): 373 s on 8 vCPUs (AMD EPYC).", "LDA relaxations and responses to fields and strains, for 3 phases, in our DFT code (94 atoms): 1,500 s on 16 vCPUs (AMD EPYC).", "HSE06 single points in our DFT code, with a search for lower electronic states (94 atoms): 80 s on one H100."]}